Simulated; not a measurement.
{"film": "TiSi", "face": "TiSi(210)", "precursor": "Ti(N(CH3)2)3Cp", "co_reactants": ["SiH2Cl2"], "abbreviations": {"CpH": "cyclopentadiene, C5H6", "Cp": "cyclopentadienyl, C5H5"}, "about": "A calculated cycle of thermal atomic layer deposition (ALD), in growth on one face of the film itself, so it says nothing of nucleation on another material. Its values are calculated, and use a measurement only where they say so. The precursor and the process may never have been tried, and volatility wasn't calculated. * marks an adsorbed species, (g) a gas and (s) a solid. Formulas show which atoms are joined, and no multiple bonds.", "caveat": "In rev-vdW-DF2's tests of this slab with Cl, CO and an adatom, a finer k-mesh than the energies' moved an energy of adsorption by up to 0.005 eV (0.3%), a wider cell (where the site was the same) by 0.006 eV (0.4%), and more held layers by 0.03 eV (1.6%), where the percentages are of those energies' mean size.", "series": ["Thermal ALD on TiSi(210) with SiH2Cl2, in which the metal's precursor changes", "Thermal ALD on TiSi(210) from Ti(N(CH3)2)3Cp, in which the co-reactant changes", "Thermal ALD from Ti(N(CH3)2)3Cp and SiH2Cl2, in which the film or its face changes"], "conditions": "Ti(N(CH3)2)3Cp at 10 Pa for 2 s, then SiH2Cl2 at 100 Pa for 10 s, each followed by 5 s in vacuum.", "method": {"slab": "The slab was cut from the crystal at rev-vdW-DF2's lattice (a = 6.520, b = 3.632, c = 4.994 Å), and is 8.2 Å thick, with its lowest 56% of atoms held and Si outermost. In rev-vdW-DF2 it had the lowest surface energy of 38 endings of 9 low-index faces that aren't polar, each in its smallest cell, at chemical potentials midway between those of the film's equilibria with its two neighbouring solids.", "dft": "Plane-wave PAW DFT in our DFT code. Each adsorbed fragment and each step was calculated alone on a slab about 11 to 14 Å wide. Learned potentials proposed poses and paths, and rev-vdW-DF2 gave the structures and the adsorbates' harmonic vibrations. r²SCAN+rVV10, optB88-vdW and RPBE are single points on those. optB88-vdW is close kin to rev-vdW-DF2, so their agreement shows little. RPBE has no dispersion, and can leave a molecule unbound on those structures, which acts as a false barrier to its landing, so its kinetics means little for bulky precursors.", "network": "The steps were listed by rule: the loss of each ligand, the scissions of small fragments, chosen transfers of H and of ligands, and the ways to volatile products. A step outside that list may be faster. A metal complex or silane that any of our cycles doses is taken only in the pose in which it lands, even where a step makes it on the face. Some have a form that is lower by 0.2 to about 2 eV, so such a step can be far too slow. A larger ligand breaks down only by the one or two routes that a rough search with the learned potential PET-MAD found easiest, and takes H in one order. That choice matters: for one Ru precursor, adding other cycles' carbon fragments cut the growth 7 to 600 times, and the precursor's own deposition thousands of times.", "rates": "Harmonic transition-state theory, on the adsorbates' own modes less a saddle's lowest, with those under 50 cm⁻¹ raised to that, and ideal gases with their full entropy. There's no tunnelling, and equivalent paths count once. Diffusion and a molecule's landing in its adsorbed state are assumed to have no barrier. An atom joins or leaves a solid, with no barrier, as a bare adatom. On a flat face a lone one usually lies well above the solid, so the last ligand may leave more easily at a real step or island. A metal atom can also do so with one of the face's O, as at a kink, and in a further run with one halogen. Either can give etching, which may or may not be real. Where DFT's layers of a compound film's own elements, or of Al or Zn, gather into islands, atoms also pass straight between those and the solids, which can speed etching as well as growth, though a step's values are a lone adatom's. Other atoms first have to leave theirs.", "simulation": "Our own mean-field rate equations, with 15 sites a nm² and nothing fitted to measurements, ran from the clean face for up to 100 cycles. Residues can go on building up for thousands, so even a growth that isn't marked as still changing may later fall, or stop. By-products never return, one with a metal, Si or B but no C or H leaves no faster than its vapour pressure in that functional allows (where it isn't also a reactant, and the calculated solids and 100 Pa of O2 can make it up; RPBE's is often many powers of ten above the others', and can give false etching), and the face keeps its structure. In a cycle, residues stay on top and block the face, and a solid that their chemical potentials favour is only noted. The precursor was also run by itself, on the steps that all its cycles on this face share, and once more with its metal's carbides, nitrides, oxides and phosphides free to grow and one atomic layer of the film within reach. Any carbon of its own can also become graphite, with no barrier, in a third such run, and in no other. In those three its own O, and its N except on a nitride, are crowded as its other fragments are. No other solid has a surface of its own, so the model can miss the growth of an oxide that ends a real window. The cycles ended sooner only where they repeated exactly, or were very slow to integrate. Any others are marked as still changing if their deposit varied by over 5% plus 0.005 atoms a nm² in the last 30, unless they swing. A swing's mean can depend on the time steps. The metal and each calculated compound of the film's two elements can grow, with no barrier to nucleation or to mixing, though a bare metal atom reaches a compound only through its pure solid, and one atomic layer of the earlier film can react in each cycle, or in the whole of a reactant's run by itself. Many windows rest on that depth. Si or B that nothing takes up stays adsorbed, so its dose limits itself by assumption. Bare foreign adatoms that are under 1e-20 a site name no solid, unless the face also holds islands of them, or bare carbon chains.", "crowding": "A fragment's binding weakens as in DFT's layers of it, or of one with the same two or more atoms other than H, and steeply beyond the densest, which a small cell can make too sharp for a large ligand. Any other, and NH3, is raised by the layer's spreading pressure times its van der Waals footprint, and if it's volatile by at most its binding. Any attraction in DFT's layers is left out, unless single atoms gather into islands. A gas with a calculated vapour pressure counts as volatile above 1e-4 Pa, a sharp switch that can itself start or stop the growth. Only this cycle's own layers lend their curves, so another cycle on this face may crowd the same fragment differently. A molecule that may lie on top of the layer takes almost no room, so one that evaporates slowly can pile up past a layer. A metal complex's saddle is raised as its reactants are, and any other by the mean of its two sides. There are no hydrogen bonds between unlike species, so NH3 and H2O are hindered too much. In 5678 of our rev-vdW-DF2 calculations of a fragment or a saddle in a layer of another, made after this rule was chosen, the mean rise was 0.52 eV, and 0.80 eV by this rule, whose mean error was 0.50 eV (77% of the rises' mean size). 40% of those layers were of O, CO, Cl or F, and 75% on pure metals. A full layer can jam, since a step's products need their whole size in it, which can give a false lack of growth. Growth can be very sensitive to those sizes: making one residue 7% smaller cut one cycle's a hundredfold, and giving fragments that differ only in H their own sizes, in place of one, moved some onsets by over 200 K, in several functionals alike. The model also assumes that H crowds only H, that bare metal atoms crowd only each other, that a co-reactant's own O, N, halogen, Si, B, Al or Zn species crowd only each other (but for O beside a halide or oxide precursor), and that all the rest crowd each other. In DFT's layers those groups do crowd each other. The assumption stands in for a real layer's defects and for reactions on top of it, so the groups' amounts can add up to more than a real face holds. One further run has a single group. Where a layer was calculated in two cells, and its lone fragment binds more strongly in the wider one than in the narrower, that gain is left out, as is any smaller repulsion."}, "checks_against_measurements": ["This model missed our pass mark against published processes (70% of each outcome right, and temperatures within 50 K, better than guessing their median and 75% in order). So did an earlier version, whose cases guided its changes. It ran at its own doses, on flat faces, and is fitted to no case, but wasn't built blind to any. Growth counted, self-limited or not, at any temperature that the paper tried, unless one foreign solid stayed favoured. The figures are rev-vdW-DF2's. Its new cases are too few for a pass. Of 6 processes that grew the metal, it grew it in 3, but all of those are just old cases with one more dose. In 6 that grew an oxide or a nitride, it grew no metal, but nothing else either. For 7 precursors, its temperatures of decomposition were a mean 219 K from the published ones (42% of the absolute temperature; +162 K with its sign), or 120 K (23%; +40 K) if their carbon can become graphite, against 85 K for guessing their median. Many of the published ones are only upper bounds, and one is disputed. On the old cases, which are no test of the changes, it grew the metal in 19 of the 24 that did (RPBE in 4, and rev-vdW-DF2 in 2 if every adsorbate crowds every other), and wrongly in 3 of the 11 that didn't. It was off by 78 K (16%; +58 K) in 18 lowest reported temperatures of growth, against 47 K for guessing, and by 267 K (50%; +255 K) in 8 of decomposition, or 126 K (24%; +37 K) with graphite, against 86 K. Temperatures outside 50 to 650 °C count as those ends, and without graphite 9 of the 15 precursors didn't decompose below 650 °C. Most of the processes that grew the metal burn the ligands of Ru, Rh or Ir, and none confirms the model's growth from a chloride, or of a silicide or an aluminide.", "The model also missed our pass mark on published processes for Co, Cu, Ni, Pt, W and four nitrides, with no silicide or aluminide among them. They were listed beforehand, but the model was then changed after runs on closely related cycles, and a few weren't calculated. In rev-vdW-DF2 it grew the metal in 13 of 15 that did (7 if every adsorbate crowds every other, and 4 in RPBE), though two of those were only a Cu precursor's own decomposition. The count stayed at 13 until more of nitrogen's steps were added, which made it 14, but that came after these results had been seen, so the gain is no test. It grew the metal in just 2 of 12 more that had been set aside as poorer tests. It grew a conducting nitride in 2 of 10 that did, and only from 450 °C. Of 28 that gave an oxide, another nitride or nothing, it wrongly grew the conductor in 11 (4 with that crowding), and nothing in 14. With O₂ or O₃ as the only co-reactant, all 12 processes of Co, Cu, Ni and W really gave oxides, but it gave the metal in 7. It was off by a mean 122 K (23% of the absolute temperature; +89 K with its sign) in 11 lowest reported temperatures of growth, most of all on the nitrides, against 79 K for guessing their median. In 11 temperatures of decomposition, many only bounds and none on Cu or Ni, it was off by 264 K (51%; +264 K), or 135 K (26%; +84 K) with graphite, against 66 K. Those figures count as 650 °C the 2 that didn't grow below that, and the 7 that didn't decompose (1 with graphite).", "Against the tabulated enthalpies of 26 whole reactions of 12 precursors (halides, carbonyls and RuO₄), for each molecule of precursor, the mean absolute error was 1.57 eV (47% of the mean size) in rev-vdW-DF2, 1.59 (47%) in r²SCAN+rVV10, 1.94 (57%) in optB88-vdW and 1.76 (52%) in RPBE. Every one was too far uphill in every method, so the methods' spread doesn't show this error. VASP repeated three of them in all but RPBE, and was a further 0.05 to 0.36 eV uphill (2% to 13% of the error). In rev-vdW-DF2, 93 differences between them of over 0.3 eV (5.1 on average) were 15% off, and 95% had the right sign. So rev-vdW-DF2 missed our pass mark (0.5 eV and 15%). For 3 that burn two precursors' ligands, the mean absolute error was 5.53 eV (8.9% of the mean size) in rev-vdW-DF2, 4.46 (7.1%) in r²SCAN+rVV10, 5.67 (9.1%) in optB88-vdW and 4.88 (7.8%) in RPBE. So rev-vdW-DF2 missed our pass mark (the same).", "Against 15 barriers of small molecules on Ru, Rh, Ir and NiAl, derived from measurements (three are those of functionals that match molecular beams, one of them RPBE), the mean absolute error was 0.41 eV (46% of the mean size) in rev-vdW-DF2, 0.50 (55%) in r²SCAN+rVV10, 0.35 (39%) in optB88-vdW and 0.16 (18%) in RPBE. On average rev-vdW-DF2 put the 7 from the gas 0.56 eV (77%) too low, the 5 splittings on the surface 0.29 eV (31%) too low and the 3 recombinations 0.28 eV (22%) too high. In rev-vdW-DF2, 29 differences between them of over 0.2 eV (0.87 on average) were 58% off, and 86% had the right sign. So rev-vdW-DF2 missed our pass mark (0.2 eV and 25%, with differences under 50% off and 85% right in sign). RPBE met it. Trends between faces are barely tested. No measured case had a halogen, a precursor or a large ligand, or was on Mo or a silicide.", "Against 9 binding energies of H, O and small molecules on Ru, Rh and Ir, derived from measurements, the mean absolute error was 0.33 eV (29% of the mean size) in rev-vdW-DF2, 0.49 (43%) in r²SCAN+rVV10, 0.33 (29%) in optB88-vdW and 0.29 (25%) in RPBE. In rev-vdW-DF2, all of them were too strong. RPBE's error is mostly that of NH₃ and two alkanes, which it binds too weakly or not at all. In rev-vdW-DF2, 7 differences between them of over 0.2 eV (0.61 on average) were 25% off, and 100% had the right sign. So rev-vdW-DF2 missed our pass mark (0.2 eV and 25%, with differences under 50% off and 85% right in sign). Trends between faces are barely tested. No measured case had a halogen, a precursor or a large ligand, or was on Mo or a compound."], "this_network": {"fragments": 111, "steps": {"with a saddle": 159, "with an estimated top": 7, "dropped, since a fragment of theirs falls apart by itself": 1}, "layers": 20}, "how_steps_are_given": "Each functional's list is the reaction energy and the barrier (electronic, in eV), and log10 of the rate constant per second at 200, 300 and 400 °C. All are for the bare face, and count from reactants that lie apart, so crowding changes them. A rate is the constant times each reactant's coverage, and a landing's is for one site at its dose's pressure. The bonds and the prefactor are rev-vdW-DF2's, and the prefactor goes with the electronic barrier at 300 °C. The lists of fastest steps rank only scissions, chosen transfers and desorption, and not additions or most other reverse steps, which may be faster.", "cycle": {"simulation": "rev-vdW-DF2's at 400 °C", "outcome": "no growth of TiSi, with solid SiC favoured", "route": "A closed route for one unit of film, which doesn't run at any useful rate. It's pieced together from the commonest steps in any of that simulation's cycles, with a preference for taking up a co-reactant and for ordinary by-products.", "net": {"reaction": "Ti(N(CH3)2)3Cp(g) + 33/8 SiH2Cl2(g) → TiSi(s) + 2 SiHCl3(g) + 3 CH3NCH2(g) + 9/8 SiCl2(g) + 5/2 C2H4(g) + 17/8 H2(g)", "electronic energy, and free energy at 200, 300 and 400 °C with each gas at 1 bar, in eV": {"rev-vdW-DF2": [5.59, 1.24, 0.42, -0.41], "r²SCAN+rVV10": [6.4, 2.06, 1.23, 0.41], "optB88-vdW": [5.81, 1.47, 0.64, -0.18], "RPBE": [4.21, -0.13, -0.96, -1.79]}, "agreement": "The functionals disagree on the sign at 300 °C, where they differ by up to 2.19 eV, or 270% of its mean size.", "by_other_methods": {"about": "Enthalpy at 298 K, partly from measurement. The gases and the solid's free atoms are in each method, in Gaussians, with rev-vdW-DF2's vibrations. The atoms condense by their elements' measured enthalpies of sublimation (CRC Handbook, 2000), and a compound forms from its elements in rev-vdW-DF2. It has no spin–orbit coupling, whose lowering of a heavy atom would put deposition further downhill. No rate or simulation uses it. Against the tabulated enthalpies of 12 reductions of gaseous halides and oxides by H₂, the mean absolute error was 0.46 eV (20% of the mean size) in ωB97M-V, 0.55 (23%) in ωB97M(2) and 0.35 (15%) in CCSD(T). So ωB97M-V missed our pass mark (0.5 eV and 15%). On the 26 reactions by which the slabs' methods were checked, the mean absolute error was 0.72 eV (21% of the mean size) in ωB97M-V, 0.85 (25%) in ωB97M(2) and 0.32 (9.4%) in CCSD(T). On the 3 that burn ligands, the mean absolute error was 1.68 eV (2.7% of the mean size) in ωB97M-V, 1.68 (2.7%) in ωB97M(2) and 0.32 (2.1%) in CCSD(T) (on the 1 that gave a value). No scored case had Rh or Ir.", "enthalpy_at_25_°C_eV": {"CCSD(T)": 5.32, "ωB97M-V": 4.6, "ωB97M(2)": 5.29}}}, "doses": [{"dose": "Ti(N(CH3)2)3Cp", "sum": "Ti(N(CH3)2)3Cp(g) + Si* → TiSi(s) + 3 CH3NCH2(g) + 5/4 CHCHCHC* + 17/8 H2(g)", "steps": [{"step": "Ti(N(CH3)2)3Cp(g) → Ti(N(CH3)2)3(Cp)*", "rev-vdW-DF2": [-1.19, 0.0, 3.7, 3.7, 3.6], "r²SCAN+rVV10": [-1.27, 0.0, 3.7, 3.7, 3.6], "optB88-vdW": [-1.34, 0.0, 3.7, 3.7, 3.6], "RPBE": [0.47, 0.47, -8.3, -7.3, -6.5]}, {"step": "Ti(N(CH3)2)3(Cp)* → Ti(cyclo[CCHCHCHCH])(N(CH3)2)3* + H*", "rev-vdW-DF2": [-1.15, 0.47, 9.0, 9.6, 10.0], "r²SCAN+rVV10": [-1.1, 0.65, 7.0, 8.0, 8.6], "optB88-vdW": [-0.99, 0.58, 7.9, 8.7, 9.2], "RPBE": [-0.08, 1.29, 0.2, 2.3, 3.9], "bonds_at_the_saddle": "C–H 1.50 Å", "log10_prefactor": 13.7}, {"step": "Ti(cyclo[CCHCHCHCH])(N(CH3)2)3* → Ti(N(CH3)2)3* + cyclo[CCHCHCHCH]*", "rev-vdW-DF2": [-0.54, 0.95, 1.9, 3.7, 4.9], "r²SCAN+rVV10": [-0.56, 0.99, 1.5, 3.3, 4.6], "optB88-vdW": [-0.51, 0.95, 1.9, 3.7, 4.9], "RPBE": [-0.48, 0.86, 2.8, 4.4, 5.6], "bonds_at_the_saddle": "Ti–C 3.54 Å", "log10_prefactor": 12.0}, {"step": "Ti(N(CH3)2)3* → Ti(N(CH3)2)2* + N(CH3)2*", "rev-vdW-DF2": [0.4, 0.94, 4.4, 6.2, 7.4], "r²SCAN+rVV10": [0.5, 0.96, 4.3, 6.0, 7.3], "optB88-vdW": [0.51, 0.92, 4.6, 6.3, 7.5], "RPBE": [0.48, 0.66, 7.4, 8.6, 9.5], "bonds_at_the_saddle": "Ti–N 3.58 Å", "log10_prefactor": 14.5}, {"step": "Ti(N(CH3)2)2* → Ti(CH3NCH2)(N(CH3)2)* + H*", "rev-vdW-DF2": [0.11, 0.67, 7.0, 8.0, 8.8], "r²SCAN+rVV10": [0.1, 0.73, 6.3, 7.5, 8.3], "optB88-vdW": [0.11, 0.69, 6.7, 7.8, 8.6], "RPBE": [0.21, 0.76, 6.0, 7.2, 8.0], "bonds_at_the_saddle": "C–H 1.65 Å", "log10_prefactor": 13.9}, {"step": "Ti(CH3NCH2)(N(CH3)2)* → Ti(N(CH3)2)* + CH3NCH2*", "rev-vdW-DF2": [1.0, 1.34, -1.3, 1.2, 3.0], "r²SCAN+rVV10": [1.05, 1.42, -2.2, 0.4, 2.3], "optB88-vdW": [1.09, 1.32, -1.2, 1.3, 3.1], "RPBE": [1.13, 1.26, -0.5, 1.9, 3.5], "bonds_at_the_saddle": "Ti–N 3.58 Å", "log10_prefactor": 13.0}, {"step": "cyclo[CCHCHCHCH]* → CHCHCHCHC*", "rev-vdW-DF2": [0.34, 1.72, -4.0, -0.9, 1.2], "r²SCAN+rVV10": [0.31, 1.78, -4.6, -1.4, 0.8], "optB88-vdW": [0.35, 1.73, -4.1, -1.0, 1.2], "RPBE": [0.53, 1.82, -5.0, -1.8, 0.5], "bonds_at_the_saddle": "C–C 2.02 Å", "log10_prefactor": 14.2}, {"step": "CHCHCHCHC* → CHCHCHC* + CH*", "rev-vdW-DF2": [0.0, 1.21, 1.0, 3.2, 4.7], "r²SCAN+rVV10": [-0.05, 1.23, 0.8, 3.0, 4.5], "optB88-vdW": [0.01, 1.23, 0.8, 2.9, 4.5], "RPBE": [0.06, 1.28, 0.2, 2.5, 4.1], "bonds_at_the_saddle": "C–C 2.21 Å", "log10_prefactor": 13.8}, {"step": "Ti(N(CH3)2)* → Ti(CH3NCH2)* + H*", "rev-vdW-DF2": [0.21, 0.72, 5.8, 6.9, 7.6], "r²SCAN+rVV10": [0.34, 0.87, 4.3, 5.6, 6.6], "optB88-vdW": [0.29, 0.84, 4.6, 5.8, 6.8], "RPBE": [0.39, 0.89, 4.0, 5.4, 6.4], "bonds_at_the_saddle": "C–H 1.53 Å", "log10_prefactor": 13.2}, {"step": "Ti(CH3NCH2)* → Ti* + CH3NCH2*", "rev-vdW-DF2": [0.77, 1.25, 0.2, 2.4, 4.0], "r²SCAN+rVV10": [0.71, 1.2, 0.6, 2.8, 4.4], "optB88-vdW": [0.83, 1.24, 0.2, 2.5, 4.1], "RPBE": [0.93, 1.32, -0.6, 1.8, 3.5], "bonds_at_the_saddle": "Ti–N 3.20 Å", "log10_prefactor": 13.4}, {"step": "N(CH3)2* → CH3NCH2* + H*", "rev-vdW-DF2": [0.1, 0.96, 4.1, 5.6, 6.7], "r²SCAN+rVV10": [0.16, 1.05, 3.1, 4.8, 6.0], "optB88-vdW": [0.2, 1.04, 3.2, 4.9, 6.1], "RPBE": [0.38, 1.08, 2.8, 4.5, 5.8], "bonds_at_the_saddle": "C–H 1.74 Å", "log10_prefactor": 14.1}, {"step": "CH3NCH2* → CH3NCH2(g)", "times": "3", "rev-vdW-DF2": [1.72, 1.72, 0.3, 3.3, 5.5], "r²SCAN+rVV10": [1.78, 1.78, -0.3, 2.9, 5.1], "optB88-vdW": [1.66, 1.66, 1.0, 3.9, 6.0], "RPBE": [0.65, 0.65, 11.7, 12.8, 13.1], "log10_prefactor": 18.5}, {"step": "Ti* → Ti(s)", "reaction_energy_eV": {"rev-vdW-DF2": -1.12, "r²SCAN+rVV10": -0.99, "optB88-vdW": -1.12, "RPBE": -1.08}}, {"step": "Ti(s) + Si* → TiSi(s)", "reaction_energy_eV": {"rev-vdW-DF2": -1.76, "r²SCAN+rVV10": -1.96, "optB88-vdW": -1.72, "RPBE": -1.75}}, {"step": "2 H* → H2*", "times": "17/8", "rev-vdW-DF2": [0.11, 0.74, 6.3, 7.6, 8.5], "r²SCAN+rVV10": [0.14, 0.79, 5.8, 7.2, 8.2], "optB88-vdW": [0.07, 0.74, 6.3, 7.6, 8.6], "RPBE": [-0.01, 0.69, 6.8, 8.0, 8.9], "bonds_at_the_saddle": "H–H 1.36 Å", "log10_prefactor": 14.1}, {"step": "H2* → H2(g)", "times": "17/8", "rev-vdW-DF2": [0.38, 0.38, 11.3, 11.9, 12.2], "r²SCAN+rVV10": [0.42, 0.42, 10.9, 11.5, 12.0], "optB88-vdW": [0.36, 0.36, 11.6, 12.1, 12.4], "RPBE": [0.17, 0.17, 13.0, 13.1, 13.1], "log10_prefactor": 15.2}, {"step": "CHCHC* + CH* → CHCHCHC*", "times": "1/4", "rev-vdW-DF2": [-0.58, 1.09, 0.9, 3.0, 4.5], "r²SCAN+rVV10": [-0.54, 1.25, -0.7, 1.7, 3.3], "optB88-vdW": [-0.54, 1.08, 1.0, 3.1, 4.5], "RPBE": [-0.61, 1.11, 0.7, 2.8, 4.3], "bonds_at_the_saddle": "C–C 2.14 Å", "log10_prefactor": 12.6}, {"step": "CHC* → C2* + H*", "times": "1/4", "rev-vdW-DF2": [0.46, 1.13, 2.4, 4.3, 5.6], "r²SCAN+rVV10": [0.48, 1.2, 1.7, 3.7, 5.1], "optB88-vdW": [0.48, 1.19, 1.8, 3.8, 5.2], "RPBE": [0.57, 1.21, 1.5, 3.5, 5.0], "bonds_at_the_saddle": "C–H 1.52 Å", "log10_prefactor": 14.2}, {"step": "C2* → 2 C*", "times": "1/4", "note": "Its top isn't a converged saddle, but is held where a learned potential's was.", "rev-vdW-DF2": [0.84, 1.54, -2.5, 0.3, 2.2], "r²SCAN+rVV10": [1.05, 1.76, -4.9, -1.7, 0.6], "optB88-vdW": [0.7, 1.42, -1.2, 1.3, 3.1], "RPBE": [1.04, 1.62, -3.4, -0.4, 1.6], "log10_prefactor": 13.8}, {"step": "CH* + C* → CHC*", "times": "1/2", "rev-vdW-DF2": [-0.58, 0.5, 8.0, 8.8, 9.5], "r²SCAN+rVV10": [-0.63, 0.67, 6.1, 7.3, 8.2], "optB88-vdW": [-0.47, 0.52, 7.8, 8.7, 9.3], "RPBE": [-0.68, 0.53, 7.6, 8.5, 9.2], "bonds_at_the_saddle": "C–C 2.27 Å", "log10_prefactor": 13.2}, {"step": "CHC* + CH* → CHCHC*", "times": "1/4", "rev-vdW-DF2": [-0.64, 0.76, 4.7, 6.1, 7.1], "r²SCAN+rVV10": [-0.58, 0.85, 3.7, 5.3, 6.4], "optB88-vdW": [-0.61, 0.78, 4.5, 6.0, 7.0], "RPBE": [-0.66, 0.73, 5.1, 6.4, 7.4], "bonds_at_the_saddle": "C–C 2.10 Å", "log10_prefactor": 12.8}]}, {"dose": "SiH2Cl2", "sum": "33/8 SiH2Cl2(g) + 5/4 CHCHCHC* → 2 SiHCl3(g) + 9/8 SiCl2(g) + 5/2 C2H4(g) + Si*", "steps": [{"step": "SiH2Cl2(g) → SiH2Cl2*", "times": "33/8", "rev-vdW-DF2": [-1.51, 0.0, 4.9, 4.9, 4.8], "r²SCAN+rVV10": [-1.48, 0.0, 4.9, 4.9, 4.8], "optB88-vdW": [-1.44, 0.0, 4.9, 4.9, 4.8], "RPBE": [-0.38, 0.0, 4.5, 3.9, 3.6]}, {"step": "CHCHCHC* → CHCHC* + CH*", "times": "5/4", "rev-vdW-DF2": [0.58, 1.67, -3.8, -0.8, 1.3], "r²SCAN+rVV10": [0.54, 1.78, -5.0, -1.8, 0.5], "optB88-vdW": [0.54, 1.62, -3.3, -0.4, 1.7], "RPBE": [0.61, 1.73, -4.4, -1.3, 0.9], "bonds_at_the_saddle": "C–C 2.14 Å", "log10_prefactor": 13.9}, {"step": "SiH2Cl2* → SiHCl2* + H*", "times": "33/8", "rev-vdW-DF2": [-0.18, 0.01, 13.0, 13.1, 13.1], "r²SCAN+rVV10": [-0.15, 0.03, 13.0, 13.0, 13.0], "optB88-vdW": [-0.2, 0.02, 13.0, 13.0, 13.0], "RPBE": [-0.14, 0.02, 13.0, 13.0, 13.0], "bonds_at_the_saddle": "Si–H 1.85 Å", "log10_prefactor": 13.2}, {"step": "SiHCl2* → SiHCl* + Cl*", "rev-vdW-DF2": [-0.05, 0.15, 11.5, 11.7, 11.9], "r²SCAN+rVV10": [-0.05, 0.2, 10.9, 11.2, 11.5], "optB88-vdW": [-0.08, 0.13, 11.6, 11.8, 12.0], "RPBE": [-0.14, 0.16, 11.3, 11.6, 11.8], "bonds_at_the_saddle": "Cl–Si 2.80 Å", "log10_prefactor": 13.0}, {"step": "SiHCl2* → SiCl2* + H*", "times": "25/8", "rev-vdW-DF2": [0.12, 0.51, 8.5, 9.4, 10.0], "r²SCAN+rVV10": [0.2, 0.47, 8.9, 9.7, 10.3], "optB88-vdW": [0.19, 0.58, 7.7, 8.7, 9.4], "RPBE": [0.23, 0.36, 10.0, 10.6, 11.0], "bonds_at_the_saddle": "Si–H 2.01 Å", "log10_prefactor": 13.8}, {"step": "SiCl2* → SiCl2(g)", "times": "9/8", "rev-vdW-DF2": [2.48, 2.48, -8.4, -4.0, -1.0], "r²SCAN+rVV10": [2.62, 2.62, -10.0, -5.3, -2.1], "optB88-vdW": [2.42, 2.42, -7.8, -3.5, -0.5], "RPBE": [1.47, 1.47, 2.3, 4.8, 6.5], "log10_prefactor": 17.7}, {"step": "CHCHC* → CHC* + CH*", "times": "5/4", "rev-vdW-DF2": [0.64, 1.4, -0.9, 1.6, 3.3], "r²SCAN+rVV10": [0.58, 1.43, -1.3, 1.3, 3.1], "optB88-vdW": [0.61, 1.38, -0.8, 1.7, 3.4], "RPBE": [0.66, 1.38, -0.8, 1.7, 3.4], "bonds_at_the_saddle": "C–C 2.10 Å", "log10_prefactor": 13.9}, {"step": "SiHCl* → SiH* + Cl*", "rev-vdW-DF2": [0.0, 0.05, 12.2, 12.3, 12.3], "r²SCAN+rVV10": [0.05, 0.15, 11.2, 11.4, 11.6], "optB88-vdW": [-0.03, 0.08, 12.0, 12.1, 12.2], "RPBE": [0.02, 0.18, 10.8, 11.2, 11.4], "bonds_at_the_saddle": "Si–Cl 2.88 Å", "log10_prefactor": 12.7}, {"step": "SiCl2* + Cl* → SiCl3*", "times": "2", "rev-vdW-DF2": [0.13, 0.25, 9.8, 10.2, 10.6], "r²SCAN+rVV10": [0.04, 0.21, 10.2, 10.6, 10.9], "optB88-vdW": [0.14, 0.24, 9.8, 10.3, 10.6], "RPBE": [0.04, 0.15, 10.8, 11.1, 11.3], "bonds_at_the_saddle": "Si–Cl 2.85 Å", "log10_prefactor": 12.4}, {"step": "SiH* → Si* + H*", "rev-vdW-DF2": [-0.08, 0.28, 10.8, 11.2, 11.5], "r²SCAN+rVV10": [-0.12, 0.32, 10.4, 10.9, 11.3], "optB88-vdW": [-0.01, 0.36, 9.9, 10.5, 10.9], "RPBE": [-0.06, 0.32, 10.3, 10.8, 11.2], "bonds_at_the_saddle": "Si–H 2.03 Å", "log10_prefactor": 13.7}, {"step": "SiCl3* + H* → SiHCl3*", "times": "2", "rev-vdW-DF2": [0.38, 0.4, 8.6, 9.3, 9.8], "r²SCAN+rVV10": [0.33, 0.36, 9.0, 9.7, 10.2], "optB88-vdW": [0.41, 0.43, 8.3, 9.1, 9.6], "RPBE": [0.35, 0.38, 8.8, 9.5, 10.0], "bonds_at_the_saddle": "Si–H 1.83 Å", "log10_prefactor": 12.8}, {"step": "SiHCl3* → SiHCl3(g)", "times": "2", "rev-vdW-DF2": [1.45, 1.45, 1.7, 4.3, 6.1], "r²SCAN+rVV10": [1.39, 1.39, 2.4, 4.8, 6.5], "optB88-vdW": [1.4, 1.4, 2.3, 4.8, 6.5], "RPBE": [0.21, 0.21, 13.0, 13.1, 13.1], "log10_prefactor": 17.1}, {"step": "CHC* + H* → CH2C*", "times": "5/4", "rev-vdW-DF2": [-0.31, 0.71, 5.9, 7.3, 8.2], "r²SCAN+rVV10": [-0.31, 0.75, 5.5, 6.9, 7.9], "optB88-vdW": [-0.38, 0.73, 5.8, 7.1, 8.1], "RPBE": [-0.53, 0.65, 6.6, 7.9, 8.7], "bonds_at_the_saddle": "C–H 1.56 Å", "log10_prefactor": 13.5}, {"step": "CH2C* + H* → CH2CH*", "times": "5/4", "rev-vdW-DF2": [-0.3, 0.55, 7.5, 8.6, 9.3], "r²SCAN+rVV10": [-0.34, 0.6, 7.0, 8.1, 8.9], "optB88-vdW": [-0.31, 0.57, 7.3, 8.4, 9.1], "RPBE": [-0.37, 0.52, 7.9, 8.8, 9.5], "bonds_at_the_saddle": "C–H 1.73 Å", "log10_prefactor": 13.4}, {"step": "2 CH* → C2H2*", "times": "5/4", "rev-vdW-DF2": [-0.45, 0.89, 3.1, 4.8, 6.0], "r²SCAN+rVV10": [-0.38, 1.01, 1.8, 3.7, 5.1], "optB88-vdW": [-0.38, 0.96, 2.4, 4.2, 5.5], "RPBE": [-0.45, 0.92, 2.8, 4.5, 5.7], "bonds_at_the_saddle": "C–C 2.15 Å", "log10_prefactor": 12.6}, {"step": "C2H2* + H* → CH2CH*", "times": "5/4", "rev-vdW-DF2": [-0.01, 0.73, 5.4, 6.8, 7.8], "r²SCAN+rVV10": [0.0, 0.79, 4.9, 6.3, 7.4], "optB88-vdW": [-0.08, 0.76, 5.2, 6.6, 7.6], "RPBE": [-0.19, 0.7, 5.8, 7.1, 8.0], "bonds_at_the_saddle": "C–H 1.52 Å", "log10_prefactor": 13.2}, {"step": "CH2CH* + H* → C2H4*", "times": "5/2", "rev-vdW-DF2": [0.16, 0.96, 2.6, 4.5, 5.8], "r²SCAN+rVV10": [0.15, 1.01, 2.2, 4.1, 5.5], "optB88-vdW": [0.14, 0.97, 2.6, 4.4, 5.7], "RPBE": [0.02, 0.85, 3.9, 5.5, 6.7], "bonds_at_the_saddle": "C–H 1.48 Å", "log10_prefactor": 13.0}, {"step": "C2H4* → C2H4(g)", "times": "5/2", "rev-vdW-DF2": [0.77, 0.77, 8.7, 10.0, 11.0], "r²SCAN+rVV10": [0.85, 0.85, 7.8, 9.3, 10.4], "optB88-vdW": [0.72, 0.72, 9.2, 10.5, 11.4], "RPBE": [0.0, 0.0, 13.0, 13.1, 13.1], "log10_prefactor": 16.8}]}]}, "competing_reactions": {"fastest_steps_of_each_reactant_and_ligand": {"Ti(N(CH3)2)3(Cp)*": [{"step": "Ti(N(CH3)2)3(Cp)* → Ti(cyclo[CCHCHCHCH])(N(CH3)2)3* + H*", "values": "as above"}, {"step": "Ti(N(CH3)2)3(Cp)* → Ti(N(CH3)2)3Cp(g)", "rev-vdW-DF2": [1.19, 1.19, 7.4, 9.5, 10.9], "r²SCAN+rVV10": [1.27, 1.27, 6.5, 8.7, 10.3], "optB88-vdW": [1.34, 1.34, 5.8, 8.1, 9.8], "RPBE": [-0.47, 0.0, 13.0, 13.1, 13.1], "log10_prefactor": 19.9}, {"step": "Ti(N(CH3)2)3(Cp)* → Ti(N(CH3)2)3* + (Cp)*", "rev-vdW-DF2": [-1.64, 0.66, 5.4, 6.6, 7.5], "r²SCAN+rVV10": [-1.59, 0.75, 4.5, 5.9, 6.9], "optB88-vdW": [-1.54, 0.66, 5.4, 6.6, 7.5], "RPBE": [-0.86, 1.24, -0.8, 1.6, 3.2], "bonds_at_the_saddle": "Ti–C 2.48 Å", "log10_prefactor": 12.4}], "SiH2Cl2*": [{"step": "SiH2Cl2* → SiHCl2* + H*", "values": "as above"}, {"step": "SiH2Cl2* → SiH2Cl* + Cl*", "rev-vdW-DF2": [-0.32, 0.14, 11.3, 11.5, 11.7], "r²SCAN+rVV10": [-0.29, 0.11, 11.5, 11.7, 11.8], "optB88-vdW": [-0.39, 0.16, 11.1, 11.4, 11.5], "RPBE": [-0.41, 0.04, 12.3, 12.4, 12.4], "bonds_at_the_saddle": "Si–Cl 2.73 Å", "log10_prefactor": 12.7}, {"step": "SiH2Cl2* → SiH2Cl2(g)", "rev-vdW-DF2": [1.51, 1.51, 1.3, 4.0, 5.9], "r²SCAN+rVV10": [1.48, 1.48, 1.7, 4.3, 6.1], "optB88-vdW": [1.44, 1.44, 2.0, 4.6, 6.4], "RPBE": [0.38, 0.38, 13.0, 13.1, 13.1], "log10_prefactor": 17.3}], "N(CH3)2*": [{"step": "N(CH3)2* → CH3NCH2* + H*", "values": "as above"}], "(Cp)*": [{"step": "(Cp)* → cyclo[CCHCHCHCH]* + H*", "rev-vdW-DF2": [-0.05, 1.41, -0.4, 1.9, 3.5], "r²SCAN+rVV10": [-0.07, 1.51, -1.5, 1.0, 2.7], "optB88-vdW": [0.05, 1.56, -2.0, 0.5, 2.4], "RPBE": [0.29, 1.73, -3.8, -0.9, 1.1], "bonds_at_the_saddle": "C–H 1.61 Å", "log10_prefactor": 14.3}]}, "the_precursor_alone": {"about": "One dose and purge of the precursor on the clean face at 400 °C, in rev-vdW-DF2's simulation.", "gases_given_off_less_taken_up_per_nm2": {"H2(g)": 6.8, "Ti(N(CH3)2)3Cp(g)": -0.64, "HCN(g)": 0.076, "CH3NCH2(g)": 0.024, "HN(CH3)2(g)": 0.015}, "left_on_each_nm2": {"C2*": 2.9, "N*": 1.8, "CHCHCHC*": 0.2, "Si*": 0.14, "CHCHC*": 0.13}, "one_of_its_routes": "4 TiSi(s) + Ti(N(CH3)2)3Cp(g) → Ti5Si4(s) + CHCHCHC* + 10 H2(g) + 7/2 C2* + 3 N*", "steps": [{"step": "Ti(N(CH3)2)3Cp(g) → Ti(N(CH3)2)3(Cp)*", "values": "as above"}, {"step": "Ti(N(CH3)2)3(Cp)* → Ti(cyclo[CCHCHCHCH])(N(CH3)2)3* + H*", "values": "as above"}, {"step": "Ti(cyclo[CCHCHCHCH])(N(CH3)2)3* → Ti(N(CH3)2)3* + cyclo[CCHCHCHCH]*", "values": "as above"}, {"step": "Ti(N(CH3)2)3* → Ti(N(CH3)2)2* + N(CH3)2*", "values": "as above"}, {"step": "Ti(N(CH3)2)2* → Ti(CH3NCH2)(N(CH3)2)* + H*", "values": "as above"}, {"step": "Ti(CH3NCH2)(N(CH3)2)* → Ti(N(CH3)2)* + CH3NCH2*", "values": "as above"}, {"step": "cyclo[CCHCHCHCH]* → CHCHCHCHC*", "values": "as above"}, {"step": "CHCHCHCHC* → CHCHCHC* + CH*", "values": "as above"}, {"step": "Ti(N(CH3)2)* → Ti(CH3NCH2)* + H*", "values": "as above"}, {"step": "Ti(CH3NCH2)* → Ti* + CH3NCH2*", "values": "as above"}, {"step": "N(CH3)2* → CH3NCH2* + H*", "values": "as above"}, {"step": "CH3NCH2* → CH3NCH* + H*", "times": "3", "rev-vdW-DF2": [0.25, 0.74, 6.5, 7.7, 8.5], "r²SCAN+rVV10": [0.25, 0.79, 5.9, 7.2, 8.1], "optB88-vdW": [0.21, 0.77, 6.1, 7.4, 8.2], "RPBE": [0.33, 0.79, 5.9, 7.2, 8.1], "bonds_at_the_saddle": "C–H 1.62 Å", "log10_prefactor": 14.1}, {"step": "CH3NCH* → CH3N* + CH*", "times": "3", "rev-vdW-DF2": [-0.82, 0.83, 5.3, 6.7, 7.8], "r²SCAN+rVV10": [-0.94, 0.84, 5.2, 6.6, 7.7], "optB88-vdW": [-0.85, 0.86, 4.9, 6.4, 7.5], "RPBE": [-0.77, 0.94, 4.1, 5.7, 6.9], "bonds_at_the_saddle": "C–N 1.86 Å", "log10_prefactor": 14.0}, {"step": "CH3N* → CH2N* + H*", "times": "3", "rev-vdW-DF2": [0.53, 0.76, 5.7, 6.9, 7.7], "r²SCAN+rVV10": [0.58, 0.83, 5.0, 6.3, 7.2], "optB88-vdW": [0.56, 0.83, 5.0, 6.3, 7.2], "RPBE": [0.72, 0.91, 4.2, 5.6, 6.7], "bonds_at_the_saddle": "C–H 1.82 Å", "log10_prefactor": 13.6}, {"step": "CH2N* → HCN* + H*", "times": "3", "rev-vdW-DF2": [0.5, 1.3, 0.5, 2.7, 4.2], "r²SCAN+rVV10": [0.51, 1.4, -0.6, 1.8, 3.5], "optB88-vdW": [0.59, 1.4, -0.6, 1.8, 3.4], "RPBE": [0.67, 1.41, -0.7, 1.7, 3.4], "bonds_at_the_saddle": "C–H 1.58 Å", "log10_prefactor": 14.1}, {"step": "HCN* → CH* + N*", "times": "3", "rev-vdW-DF2": [-0.57, 0.91, 4.1, 5.7, 6.8], "r²SCAN+rVV10": [-0.67, 0.95, 3.6, 5.3, 6.5], "optB88-vdW": [-0.67, 0.87, 4.4, 6.0, 7.0], "RPBE": [-0.58, 0.9, 4.1, 5.7, 6.9], "bonds_at_the_saddle": "C–N 1.95 Å", "log10_prefactor": 13.6}, {"step": "Ti* → Ti(s)", "values": "as above"}, {"step": "2 H* → H2*", "times": "10", "values": "as above"}, {"step": "H2* → H2(g)", "times": "10", "values": "as above"}, {"step": "5 TiSi(s) → Ti5Si4(s) + Si*", "times": "4/5", "reaction_energy_eV": {"rev-vdW-DF2": 0.77, "r²SCAN+rVV10": 0.93, "optB88-vdW": 0.72, "RPBE": 0.78}}, {"step": "1/2 Ti(s) + Si* → 1/2 TiSi2(s)", "times": "2", "reaction_energy_eV": {"rev-vdW-DF2": -1.04, "r²SCAN+rVV10": -1.15, "optB88-vdW": -0.98, "RPBE": -1.05}}, {"step": "5/6 TiSi2(s) → 1/6 Ti5Si4(s) + Si*", "times": "6/5", "reaction_energy_eV": {"rev-vdW-DF2": 0.4, "r²SCAN+rVV10": 0.43, "optB88-vdW": 0.32, "RPBE": 0.41}}, {"step": "CHC* → C2* + H*", "times": "7", "values": "as above"}, {"step": "C2* → 2 C*", "times": "7/2", "values": "as above"}, {"step": "CH* + C* → CHC*", "times": "7", "values": "as above"}]}, "by_thermodynamics": {"about": "Each reactant's most favourable overall reaction by itself or with the film, whatever its rate, among the calculated solids and this network's gases, by rev-vdW-DF2's free energy at 300 °C.", "Ti(N(CH3)2)3Cp": {"reaction": "26 TiSi(s) + Ti(N(CH3)2)3Cp(g) → 13 TiSi2(s) + 11 TiC(s) + 3 TiN(s) + 23/2 H2(g)", "electronic energy, and free energy at 200, 300 and 400 °C with each gas at 1 bar, in eV": {"rev-vdW-DF2": [-9.34, -17.86, -19.06, -20.28], "r²SCAN+rVV10": [-8.44, -16.96, -18.16, -19.38], "optB88-vdW": [-9.02, -17.53, -18.74, -19.95], "RPBE": [-3.68, -12.2, -13.4, -14.62]}, "agreement": "The functionals agree on the sign at 300 °C, where they differ by up to 5.66 eV, or 33% of its mean size."}, "SiH2Cl2": {"reaction": "2 TiSi(s) + SiH2Cl2(g) → 3/2 TiSi2(s) + 1/2 TiCl4(g) + H2(g)", "electronic energy, and free energy at 200, 300 and 400 °C with each gas at 1 bar, in eV": {"rev-vdW-DF2": [-0.42, -0.69, -0.74, -0.79], "r²SCAN+rVV10": [-0.25, -0.52, -0.57, -0.62], "optB88-vdW": [-0.25, -0.52, -0.57, -0.62], "RPBE": [-0.28, -0.55, -0.6, -0.65]}, "agreement": "The functionals agree on the sign at 300 °C, where they differ by up to 0.17 eV, or 27% of its mean size."}}, "decomposition_in_the_gas": {"method": "Single points in Gaussian bases in our DFT code, on PBE0-D3(BJ) structures, for the single steps that a search with the learned potential OrbMol-v2 found likeliest. Saddles have transition-state theory's rates, and bonds that break without one a ceiling, from rejoining at every collision. The rates are for 10 Pa of the vapour in 100 Pa of N2, and are forward ones alone, so less is lost where the products rejoin. Surfaces, chains and routes of several steps aren't counted, and can be far faster. Against 5 measured rates of silanes' and aluminium alkyls' eliminations at high pressure, the rates were off by a mean factor of 18.1 in ωB97M-V, 19.8 in PBE0-D3(BJ) and 86.0 in r²SCAN-D4. As free-energy barriers, in ωB97M-V, 8 differences between them of over 0.2 eV (0.68 on average) were 29% off, and 100% had the right sign. So ωB97M-V missed our pass mark (tenfold, with differences under 50% off and 85% right in sign). No transition metal's rate was checked, nor the slowing at low pressure. These rates aren't in the simulation.", "Ti(N(CH3)2)3Cp": {"fastest_at_400_°C": "Ti(N(CH3)2)3Cp → Ti(CH3NCH2)(N(CH3)2)Cp + HN(CH3)2", "log10 of the calculated channels' forward rate per second at 200, 300 and 400 °C": {"ωB97M-V": [-1.6, 0.9, 2.6], "PBE0-D3(BJ)": [-0.1, 2.1, 3.7], "r²SCAN-D4": [-0.2, 2.0, 3.6], "ωB97M(2)": [-1.1, 1.2, 2.9], "CCSD(T)": [-1.4, 1.0, 2.8]}}, "SiH2Cl2": {"fastest_at_400_°C": "SiH2Cl2 → SiHCl + HCl", "log10 of the calculated channels' forward rate per second at 200, 300 and 400 °C": {"ωB97M-V": [-18.9, -13.3, -9.4], "PBE0-D3(BJ)": [-17.4, -12.1, -8.4], "r²SCAN-D4": [-18.2, -12.7, -8.9], "ωB97M(2)": [-19.7, -14.0, -10.0], "CCSD(T)": [-19.3, -13.6, -9.7]}}}}, "simulated_growth": {"about": "Simulated every 25 °C. Growth is the metal's atoms a nm² in the last cycle, and counts from 0.15. It's unlimited, as in chemical vapour deposition, if it's over 30 or if a dose of the precursor by itself still deposits over a quarter as much after 200 to 1,900 s of it, on the shared steps, which lack any traps or routes that this cycle's add. That deposit may then still be changing, by tenfold or more. What one reactant deposits otherwise is named at about that share, and etching is a net loss of the metal. Such rates assume an endless supply of gas. Self-limited growth needn't be saturated, since the cycle may clear the residues that stop a reactant by itself. A window is where growth is self-limited, the metal's share of the deposit is within 9 at.% of the film's, the precursor doesn't go on depositing with its residues, and no foreign solid is named. One is named only if it's favoured at the end of every dose (in unlimited growth, of the precursor's), among the elements and the incomplete set of compounds, nearly all binary, that were calculated. The face also has to hold over one atom a nm² of each of its foreign elements, even if only in whole ligands, so a solid may be favoured within a window too. Of several, the one that gains most for each of its atoms is named, though another may be more stable. All four functionals put every checked deposition from a halide, a carbonyl or RuO4 too far uphill, by about half of its enthalpy's mean size, so a lack of growth, or etching, may be false even where they agree.", "doubt": "The precursor's carbon has no sink in the model's main runs, so any that stays shuts the face, and limits the growth by assumption. A lack of deposition by the precursor alone, or a window's upper end, is therefore no sign that it's stable. In the other limit, if its carbon can also become graphite with no barrier, which may be too easy, the precursor alone first goes on depositing at 400 °C in rev-vdW-DF2. Only bare C atoms and chains become graphite, so any other fragments can jam the face, and delay that by over 100 K. At 400 °C in optB88-vdW the cycles don't settle, but swing, and their mean is given. Such swings need the model's uniform layer, and may not be real.", "rev-vdW-DF2": {"outcomes": {"50 to 200 °C": "no growth of TiSi, with solid SiC favoured", "225 to 250 °C": "no growth of TiSi, with solid Si3N4 favoured", "275 to 475 °C": "no growth of TiSi, with solid SiC favoured", "500 to 650 °C": "no growth of TiSi, with solid C favoured"}, "°C": [100, 150, 200, 250, 300, 350, 400], "Ti in a cycle": [0, 0, 0, 0, 0, 0, 0], "Si in a cycle": [0, 0, 0, 0.0052, 0.0065, 0.0078, 0.009], "Ti from the precursor alone, with no sink for its carbon": [0, 0, 0.0082, 0, 0, 0, 0], "Ti from the precursor alone, if its residues can form solids, and its carbon graphite, with no barrier": [0, 0, 0.012, 0.024, 0.072, 0.084, 0.17], "still_changing_in_the_last_cycle": "175 and 425 °C", "where_the_layer_swings_from_cycle_to_cycle_so_that_the_last_ones'_mean_is_given": "450 °C", "C left in broken ligands by its first dose": [7.8, 9.0, 8.7, 9.1, 7.9, 7.9, 6.9], "at_400_°C_where_the_cycles_give_no_growth": {"left_on_each_nm2": {"Si*": 14, "C2*": 3.7, "N*": 0.45}, "most_limiting_step": "None was found within a few cycles, but making SiH2Cl2* → SiHCl2* + H* ten times faster both ways helps later. Over the last 20 of 200 more cycles the mean growth is 0.007 with that haste, and 0.0015 without. No other step was followed so long."}}, "r²SCAN+rVV10": {"outcomes": {"50 to 175 °C": "no growth of TiSi, with solid SiC favoured", "200 to 300 °C": "no growth of TiSi, with solid Si3N4 favoured", "325 to 650 °C": "no growth of TiSi, with solid SiC favoured"}, "°C": [100, 150, 200, 250, 300, 350, 400], "Ti in a cycle": [0, 0, 0, 0, 0, 0, 0], "Si in a cycle": [0, 0, 0, 0, 0, 0, 0], "Ti from the precursor alone, with no sink for its carbon": [0, 0, 0.015, 0, 0, 0, 0], "Ti from the precursor alone, if its residues can form solids, and its carbon graphite, with no barrier": [0, 0, 0.015, 0.0086, 0.024, 0.023, 0.019], "still_changing_in_the_last_cycle": "200 °C", "C left in broken ligands by its first dose": [6.7, 7.0, 8.7, 7.8, 8.0, 7.8, 7.2], "at_400_°C_where_the_cycles_give_no_growth": {"left_on_each_nm2": {"Si*": 14, "C2*": 2.6, "N*": 1.3, "CHCHCHC*": 0.45}, "most_limiting_step": "None was found within a few cycles, but making C2H2* → C2H2(g) ten times faster both ways helps later. Over the last 20 of 200 more cycles the mean growth is 0.0037 with that haste, and 0.0011 without. No other step was followed so long."}}, "optB88-vdW": {"outcomes": {"50 to 150 °C": "no growth of TiSi, with solid SiC favoured", "175 °C": "no growth of TiSi, with solid Si3N4 favoured", "200 to 425 °C": "no growth of TiSi, with solid SiC favoured", "450 to 575 °C": "self-limited growth, off the film's composition, with solid SiC favoured", "600 °C": "self-limited growth, off the film's composition, with solid C favoured", "625 to 650 °C": "self-limited growth, off the film's composition, with solid SiC favoured"}, "°C": [100, 150, 200, 250, 300, 350, 400], "Ti in a cycle": [0, 0, 0, 0, 0, 0.013, 0.045], "Si in a cycle": [0, 0, 0, 0, 0, 0.026, 0.09], "Ti from the precursor alone, with no sink for its carbon": [0, 0, 0.028, 0, 0, 0, 0], "Ti from the precursor alone, if its residues can form solids, and its carbon graphite, with no barrier": [0, 0, 0.029, 0.019, 0.58, 0.49, 0.94], "where_the_layer_swings_from_cycle_to_cycle_so_that_the_last_ones'_mean_is_given": "400 to 425 °C", "C left in broken ligands by its first dose": [7.9, 8.8, 8.8, 8.9, 9.4, 9.0, 7.4], "at_400_°C_where_the_cycles_give_no_growth": {"left_on_each_nm2": {"Si*": 14, "C2*": 3.0, "N*": 1.1, "CHCHCHC*": 0.079}}}, "RPBE": {"outcomes": {"50 to 650 °C": "no growth of TiSi"}, "°C": [100, 150, 200, 250, 300, 350, 400], "Ti in a cycle": [0, 0, 0, 0, 0, 0, 0], "Si in a cycle": [0, 0, 0, 0, 0, 0, 0], "Ti from the precursor alone, with no sink for its carbon": [0, 0, 0, 0, 0, 0, 0], "Ti from the precursor alone, if its residues can form solids, and its carbon graphite, with no barrier": [0, 0, 0, 0, 0, 0, 0], "C left in broken ligands by its first dose": [0, 0, 0, 0, 0, 0, 0], "at_400_°C_where_the_cycles_give_no_growth": {"left_on_each_nm2": {"Si*": 14}}}, "rev-vdW-DF2, if every adsorbate crowds every other": {"50 to 125 °C": "no growth of TiSi", "150 to 175 °C": "no growth of TiSi, with solid SiC favoured", "200 °C": "no growth of TiSi, with solid Si3N4 favoured", "225 to 250 °C": "no growth of TiSi, with solid SiC favoured", "275 to 400 °C": "no growth of TiSi, with solid Si3N4 favoured", "425 to 650 °C": "no growth of TiSi"}, "rev-vdW-DF2, if a metal atom can join or leave the film with one halogen, as at a kink": {"50 to 200 °C": "no growth of TiSi, with solid SiC favoured", "225 to 250 °C": "no growth of TiSi, with solid Si3N4 favoured", "275 to 475 °C": "no growth of TiSi, with solid SiC favoured", "500 to 650 °C": "no growth of TiSi, with solid C favoured"}}, "one_simulated_cycle": {"about": "Cycle 100 of rev-vdW-DF2's simulation at 400 °C, on each nm². Only the largest amounts are given.", "doses": [{"dose": "Ti(N(CH3)2)3Cp", "gases_given_off_less_taken_up": {"H2(g)": 0.046, "HCN(g)": 0.0078, "CH3NCH2(g)": 0.0069}, "left_after_its_purge": {"Si*": 14, "C2*": 3.7, "N*": 0.45}, "change_in_solids": {}}, {"dose": "SiH2Cl2", "gases_given_off_less_taken_up": {"SiH2Cl2(g)": -360, "SiCl2(g)": 360, "H2(g)": 360, "HCl(g)": 0.023, "SiH3Cl(g)": 0.0069}, "left_after_its_purge": {"Si*": 14, "C2*": 3.7, "N*": 0.45}, "change_in_solids": {}}], "atoms_still_piling_up_in_each_cycle": {"C": 0.014}}, "simulated_window_up_to_400_°C": {"rev-vdW-DF2": "none", "r²SCAN+rVV10": "none", "optB88-vdW": "none", "RPBE": "none", "agreement": "No functional has one.", "rev-vdW-DF2, if every adsorbate crowds every other": "none", "rev-vdW-DF2, if a metal atom can join or leave the film with one halogen, as at a kink": "none"}}